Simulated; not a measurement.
{"property": "migration barrier of a dopant or an impurity", "host": "ZnS", "host_structure": "zinc-blende", "guest": "B", "defect": "interstitial B", "charge": -1, "unpaired_electrons": 0, "choice_of_charge": "A rough first look in r²SCAN tried the charges +3, +1 and −1. This one was taken as the lowest of those over part of the gap. It needn't be the stable one at a given Fermi level.", "definition": "The highest point of the lowest path that was found on which the guest can travel without end in at least one direction, counted from the defect's lowest form (a form is a relaxed local minimum), at a fixed charge and spin. As for diffusion in equilibrium, the path needn't pass through that form, though a guest that starts there has to get out of it first. The guest may take a host atom's site while that atom stays beside it (within 3.3 Å for the lowest form, unless the path has a lower one, and about 4.7 Å on the way, or 0.3 Å more in the larger cell). It leaves out the energy to form the defect, and any trapping at others.", "method": "Plane-wave PAW DFT in our DFT code, on the host's r²SCAN lattice, with the supercell fixed and all atoms free. Forms were relaxed from many starts and joined by climbing-image elastic bands, in r²SCAN at 420 eV, in 64 sites with 2×2×2 k-points. The search then went on from its low forms and hops in 216 sites with one mean-value k-point. In all it took 127 relaxations and 94 bands in r²SCAN. r²SCAN's barrier is from single points on the deciding structures, at 520 eV with 2×2×2 k-points. HSE06's adds to each of those the change from r²SCAN to HSE06 in the 64-site cell, where both relaxed the forms and the bands. HSE06 had no search of its own. The barrier has no spin polarisation. Single points at 420 eV, with the searches' k-points, then tested the lowest form and the highest saddle against r²SCAN's triplet and, if that lay under 2.5 eV above, against a start with opposite spins. Warnings about magnetism can come from those. A charged cell has a uniform background, and no correction, which would nearly cancel in a barrier. There is no zero-point, thermal, spin–orbit or added dispersion term.", "known_errors": "Against measured barriers of interstitials, r²SCAN missed 13 in covalent semiconductors, mostly silicon, by 0.11 eV on average (at worst 0.75 too low); 5 of H, Li and He in TiO₂, SnO₂ and In₂O₃ by 0.42 eV on average (at worst 1.15 too low); and 10 loosely measured ones, most in nitrides, by 0.43 eV on average (at worst 1.15 too low). HSE06 did about as well. None was of a halogen or in HfO₂, ZrO₂ or Al₂O₃, and a measured barrier can include trapping or be along a harder direction. The search can miss a lower form or path. A second one, with other random starts and twice the effort, moved 3 of 97 barriers by over 0.1 eV. VASP, on the same structures, came within 0.02 eV of 18 r²SCAN barriers of closed-shell defects in hosts with a gap, on average, and 0.11 at worst.", "migration_barrier_eV": {"r2SCAN": 0.7, "HSE06": 0.68}, "r2SCAN_barrier_is_for_travel": "in all three dimensions", "directions": {"about": "These are r²SCAN's as relaxed, and those by extent count from form A. Directions and planes are in the conventional cell, and stand for their equivalents, which together may span more dimensions than one path does. All but the lowest had a lighter search, and so are upper bounds.", "r2SCAN_barriers_by_extent_of_travel_eV": {"in all three dimensions": 0.69}}, "path": {"about": "Structures and energies here are r²SCAN's as relaxed, before the final single points, and energies count from form A. A letter stands for all of a form's copies by symmetry, and a hop may be taken either way. Up to five of the lowest forms are listed, with those on the path. Other atoms than those named may lie well off their sites.", "forms": {"A": {"r2SCAN_energy_eV": 0.0, "is": "B 0.7 Å from a site of S, with a displaced S atom 1.8 Å from it. Nearest to the guest are 1 S at 1.79 Å and 2 Zn at 1.99 to 2.01 Å."}, "B": {"r2SCAN_energy_eV": 0.35, "is": "B 0.4 Å from a site of S, with a displaced S atom 1.8 Å from it. Nearest to the guest are 1 S at 1.78 Å and 2 Zn at 2.03 to 2.05 Å."}, "C": {"r2SCAN_energy_eV": 0.43, "is": "B between the sites. Nearest to the guest are 1 S at 1.82 Å, 1 Zn at 1.99 Å and 2 Zn at 2.20 to 2.26 Å."}, "D": {"r2SCAN_energy_eV": 0.55, "is": "B between the sites. Nearest to the guest are 2 S at 1.97 Å and 2 Zn at 1.97 to 2.08 Å."}, "E": {"r2SCAN_energy_eV": 0.67, "is": "B between the sites. Nearest to the guest are 2 S at 1.79 to 1.84 Å and 1 Zn at 2.00 Å."}}, "hops": [{"hop": 1, "between": ["D", "A"], "largest_moves": "B by 1.5 Å, Zn by 1.3 Å and S by 1.3 Å", "r2SCAN_energies_along_it_eV": [0.55, 0.69, 0.59, 0.5, 0.43, 0.47, 0.13, 0.0], "is_the_highest": true}, {"hop": 2, "between": ["A", "A"], "largest_moves": "B by 0.9 Å and S by 0.9 Å", "r2SCAN_energies_along_it_eV": [0.0, 0.19, 0.62, 0.34, 0.06, 0.0]}, {"hop": 3, "between": ["A", "A"], "largest_moves": "S by 1.2 Å", "r2SCAN_energies_along_it_eV": [0.0, 0.06, 0.14, 0.05, 0.0]}], "a_sequence_of_hops_that_repeats": [1, 1, 2, 3], "at_the_highest_saddle": "Nearest to the guest are 1 S at 1.88 Å and 2 Zn at 1.96 to 2.07 Å."}, "r2SCAN_as_relaxed_by_sites_in_the_supercell_eV": {"64": 0.7, "216": 0.69, "64, for the larger cell's form and saddle": 0.7}, "structures": {"about": "The cells are the host's r²SCAN ones. The atoms are those within 4.5 Å of the guest, in Å from it, as r²SCAN relaxed them. The saddle needn't lie beside the lowest form.", "space_group": "F-43m (216)", "conventional_cell_ang": [[5.389, 0.0, 0.0], [0.0, 5.389, 0.0], [0.0, 0.0, 5.389]], "supercell_ang": [[0.0, -16.167, 0.0], [-16.167, 0.0, 0.0], [0.0, 0.0, -16.167]], "lowest_form": ["B 0.00 0.00 0.00", "S -0.42 -0.39 1.70", "Zn 1.33 1.33 -0.66", "Zn -1.22 -1.22 -1.03", "Zn 1.51 -1.45 2.28", "Zn -1.46 1.53 2.29", "S 2.76 0.04 -2.11", "S 0.03 2.76 -2.11", "S -2.80 0.05 -2.20", "S 0.04 -2.80 -2.21", "S -2.63 -2.62 0.57", "S 2.68 -2.64 0.66", "S -2.66 2.69 0.66", "Zn 1.39 -1.33 -3.40", "Zn -1.34 1.40 -3.40", "S 2.74 2.75 0.63", "Zn 1.33 -4.00 -0.71", "Zn 4.03 -1.29 -0.71", "Zn -4.01 1.34 -0.71", "Zn -1.30 4.04 -0.71", "S 2.81 0.06 3.42", "S 0.05 2.83 3.42"], "highest_saddle": ["B 0.00 0.00 0.00", "S -0.91 -1.50 0.66", "Zn 1.77 -0.24 -0.79", "Zn 0.33 1.73 1.09", "S -0.56 1.15 -2.10", "Zn -2.05 -0.02 2.05", "S 2.69 1.47 0.55", "Zn -1.87 2.60 -0.85", "Zn 0.81 -2.69 1.80", "S -3.26 1.29 0.54", "S -0.54 1.24 3.28", "Zn -1.94 -2.86 -0.91", "S 2.57 -1.56 -2.42", "S -0.47 3.89 0.49", "Zn -1.83 -0.09 -3.53", "S 2.22 -1.38 3.14", "Zn 3.71 -0.05 1.90", "S -3.22 -1.44 -2.22", "Zn 0.86 2.50 -3.41"]}, "warnings_in_any_run_including_those_set_aside": {"cutoff_below_recommended": "The cutoff of 420 eV is below the recommended 500 eV.", "neb_end_point": "The first end point is at least 0.120 eV higher than another geometry on the same side of the energy maximum, so the barrier from this end point is underestimated.", "lost_moment": "An atom or the cell lost its initial magnetic moment."}, "run_times": ["a first look at one charge, with several r²SCAN relaxations side by side, in our DFT code (65 atoms): 719 s on 16 vCPUs (AMD EPYC).", "a stretch of the search, which is many r²SCAN relaxations and elastic bands, in our DFT code, 6 runs (65 to 217 atoms): 1,338 to 7,293 s each on 16 vCPUs (AMD EPYC).", "r²SCAN single point, in our DFT code, 2 runs (65 atoms): 47 to 54 s each on 16 vCPUs (AMD EPYC).", "r²SCAN single point, at the higher cutoff and on the finer mesh, in our DFT code, 3 runs (217 atoms): 302 to 314 s each on 16 vCPUs (AMD EPYC).", "relaxations in r²SCAN and then in HSE06, in our DFT code (65 atoms): 161 s on 16 vCPUs (AMD EPYC).", "elastic bands in r²SCAN and then in HSE06, with their ends' relaxations, in our DFT code, 2 runs (65 atoms): 923 to 1,054 s each on 16 vCPUs (AMD EPYC).", "HSE06 single point, in our DFT code (65 atoms): 166 s on 16 vCPUs (AMD EPYC).", "r²SCAN single points that test a closed shell against spin-polarised states, in our DFT code (217 atoms): 778 s on 16 vCPUs (AMD EPYC).", "r²SCAN and HSE06 single points that test a closed shell against spin-polarised states, in our DFT code, 2 runs (65 atoms): 754 to 800 s each on 16 vCPUs (AMD EPYC)."]}